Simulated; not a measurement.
{"formula": "PtHg", "space_group": "P4/mmm", "property": "sound speeds, the Debye temperature, and rough estimates of the thermal conductivity", "method": {"name": "Christoffel's equation for sound, starting from the crystal as relaxed in LDA", "program": "dft", "run_in": "LDA", "by_quantity": ["Debye temperature, longitudinal speed of sound, transverse speed of sound: LDA, from the elastic constants"], "in_general": "The elastic constants, from strained cells in the ground state's own method, give the speeds and the Debye temperature. Cahill's model gives the conductivity of a glass, and Slack's formula a rough one for the crystal, with no scattering calculated and the anharmonicity guessed from Poisson's ratio. In our test on 51 measured crystals, with r²SCAN's elastic constants, Slack's was typically off by a factor of 2.6, either way. The ground state's own program gives the stresses. Our own scripts fit the elastic constants to them, and apply the published formulas."}, "values": {"longitudinal_sound_speed_of_a_polycrystal_in_km/s": 3.61, "shear_sound_speed_of_a_polycrystal_in_km/s": 1.5, "Debye_mean_of_the_sound_speeds_in_km/s": 1.68, "highest_sound_speed_in_any_direction_in_km/s": 3.72, "lowest_sound_speed_in_any_direction_in_km/s": 1.26, "acoustic_impedance_of_a_polycrystal_in_MRayl": 70.9, "Debye_temperature_from_the_elastic_constants_in_K": 196, "least_lattice_thermal_conductivity_at_300_K_by_Cahill's_model_in_W/(m_K)": 0.53, "lattice_thermal_conductivity_at_300_K_by_Slack's_formula_in_W/(m_K)": null}, "structure": {"cell": {"a": 2.952, "c": 3.841}, "sites": [["Pt", "1a", 0, 0, 0], ["Hg", "1d", 0.5, 0.5, 0.5]], "relaxed_in": "LDA", "starting_structure": "a measured one from the Crystallography Open Database"}, "notes_on_the_results": {"notes": ["Sound, from the elastic constants by the DFT code's LDA: in a polycrystal 3.61 km/s lengthwise and 1.50 in shear, from a bulk modulus of 197 GPa, a shear modulus of 43.9 GPa and a density of 19.63 g/cm³. Its acoustic impedance is 70.9 MRayl.", "The three waves' speeds in km/s are 3.71, 1.61 and 1.26 along a; 3.51, 1.61 and 1.61 along c. Over all directions they range from 1.26 to 3.72.", "Debye temperature: 196 K, from a mean speed of 1.68 km/s, which is over the single crystal's directions and weights the slowest waves most.", "Cahill's model gives 0.53 W/(m K) at 300 K for the conductivity that its lattice would have as a glass, which is roughly the least that it could have.", "In LDA it is a metal, whose electrons carry and scatter heat, so Slack's estimate is left out."]}, "run_times": {"this_calculation": ["LDA relaxation in a fixed cell for the elastic constants, 4 runs (2 atoms, 16,464 k-points, 1 step): 4 to 13 s each on 16 vCPUs, summing to 30 s."]}}